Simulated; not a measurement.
{"formula": "BiCdSe2I", "space_group": "C2/m", "property": "spin–orbit splittings at the band edges", "method": {"name": "r²SCAN with spin–orbit coupling", "program": "dft", "known_error": "In our tests on 11 semiconductors with no atom heavier than tellurium, r²SCAN's split-off energies were typically 5% under the measured ones (in Carrier and Wei, arXiv:cond-mat/0403409), while its gaps are usually too narrow, and its spin splittings have had only one test against measurement (Sakano et al., arXiv:1205.3005)."}, "notes": ["The bands, and so the gap, were made self-consistent with spin–orbit coupling, with no atom moved.", "The crystal has an inversion, which with time reversal keeps every level twofold, so no band's spins are split.", "Coordinates of k are in the reciprocal axes of the conventional cell.", "The remaining notes are on the crystal's structure and ground state.", "Without spin–orbit coupling, the gap in r²SCAN+rVV10 of a compound of Pb, Bi or Po can be far wider than the real one, as it is in PbTe and Bi₂Te₃.", "With spin–orbit coupling a gap in r²SCAN+rVV10 is usually too narrow, so it needn't be nearer the real one than the gap without."], "structure": {"cell": {"a": 13.636, "b": 4.193, "c": 10.19, "beta": 91.44}, "sites": [["Bi", "4i", 0.2846, 0, 0.1874], ["Cd", "2a", 0, 0, 0], ["Cd", "2c", 0, 0, 0.5], ["Se", "4i", 0.0795, 0, 0.7582], ["Se", "4i", 0.3578, 0, 0.9419], ["I", "4i", 0.3602, 0, 0.5754]], "relaxed_in": "r²SCAN+rVV10", "starting_structure": "a calculated one from the Materials Project"}, "values": {"r²SCAN_gap_without_the_coupling_eV": 1.7, "r²SCAN_gap_with_the_coupling_eV": 1.27, "valence_top_at": "zone-boundary point k = (1, 0, 0)", "conduction_bottom_at": "near k = (0.6, 0, −0.06)", "valence_spin_splitting_meV": 0, "valence_spin_splitting_coefficient_α_eV_Å": 0, "conduction_spin_splitting_meV": 0, "conduction_spin_splitting_coefficient_α_eV_Å": 0}, "ground_state": {"method": "r²SCAN+rVV10", "program": "dft", "energy_above_hull_meV_per_atom": 3, "magnetic_order": "none"}, "notes_on_the_results": {"notes": ["Without the coupling, neither edge is a threefold level that lies clear of the other bands, so no split-off energy is given."]}, "run_times": {"this_property": ["r²SCAN single point, 2 runs (10 atoms): 11 s (40 k-points) and 20 s (144 k-points) on 4 vCPUs (AMD EPYC).", "r²SCAN single point with band energies (10 atoms, 40 k-points, bands at 78 k-points): 12 s on 16 vCPUs (AMD EPYC).", "r²SCAN single point with band energies, 2 runs (10 atoms, 40 k-points): 15 s (bands at 10 k-points) and 30 s (bands at 51 k-points) on 4 vCPUs (AMD EPYC).", "r²SCAN+SOC single point with band energies (10 atoms, 40 k-points, with a search for the band edges over many further k-points): 19 s on 16 vCPUs (AMD EPYC).", "Together these used 13 vCPU-minutes."]}}